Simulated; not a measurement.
{"formula": "CaMgPb", "space_group": "Pnma", "property": "orbital make-up of the electronic states", "method": {"name": "r²SCAN, with Löwdin's projections of the states", "program": "our DFT code", "known_error": "In our tests on 61 crystals, our DFT code and VASP agreed within 0.05 eV on a centre and 1 point on a share nine times in ten, but another choice of orbitals often changes a share by 10 to 60% of itself, and typically moves a centre by 0.1 eV, or by 0.3 for an early metal's d and 0.7 for a metal's p."}, "notes": ["Our DFT code projects the states on free atoms' orbitals, made orthogonal by Löwdin's method, and our own script averages over energy, so counts and shares are approximate.", "A shell's centre is the mean energy of the middle 80% of its filled states, over all its element's atoms, and its marks are the means around their 10% and 90% points. Its count includes its share of the bonds, so a formally empty shell has one too.", "Energies are from the Fermi level, and states are counted down to −17 eV. A shell may have gaps between its marks, so its centre is a mean and needn't be a level. Weight in a distant band can pull a mark far out, and the centre too.", "Densities of states are of both spins, and are converged to about 5%, except beside narrow peaks and in dips. Those at the Fermi level are averaged over about 0.1 eV, so beside a steep edge they take in its tail.", "The rest of the states lies in shells that aren't named, such as most elements' outer s, or in no orbital, as between the atoms. Most metals' empty p shells aren't projected on, so their neighbours' counts and shares take in part of that weight.", "The empty d shell of Ca is projected on for the shares, and not for the counts.", "The d shell of Ca is wide enough to take in part of the neighbours' states, so its weight at the Fermi level can be too high.", "These states are calculated without spin–orbit coupling, which would split Pb 6p."], "caution": "The crystal's structure or ground state is in some doubt; see the notes after the results.", "structure": {"cell": {"a": 7.933, "b": 4.728, "c": 8.878}, "sites": [["Ca", "4c", 0.021, 0.25, 0.1828], ["Mg", "4c", 0.1406, 0.25, 0.561], ["Pb", "4c", 0.2629, 0.25, 0.8825]], "relaxed_in": "r²SCAN", "starting_structure": "a calculated one from the Materials Project"}, "values": {"filled_shells": {"Pb 6s": {"electrons_per_atom": 1.8, "centre_eV": -9.12, "lower_mark_eV": -9.6, "upper_mark_eV": -6.6}, "Pb 6p": {"electrons_per_atom": 4.5, "centre_eV": -2.2, "lower_mark_eV": -4.1, "upper_mark_eV": -0.9}}, "states_at_the_fermi_level_per_eV_per_atom": 0.04, "mean_states_per_eV_per_atom_in_ranges_from_the_fermi_level": {"−1.5 to 0 eV": 0.4, "−0.3 to 0 eV": 0.036, "0 to 0.3 eV": 0.15, "0 to 1.5 eV": 0.5}, "shares_at_the_fermi_level_percent": {"Ca 3d": 43, "Pb 6p": 19, "Pb 6s": 1, "the rest": 37}, "states_at_the_fermi_level_per_eV_per_atom_of_its_element": {"Ca 3d": 0.051, "Pb 6s": 0.002, "Pb 6p": 0.023}}, "ground_state": {"method": "r²SCAN", "program": "our DFT code", "energy_above_hull_meV_per_atom": 0, "magnetic_order": "none"}, "notes_on_the_results": {"notes": ["Within 1.5 eV of the Fermi level the density of states, per eV and atom and averaged over about 0.1 eV, is highest (0.86) at +1.15 eV. Within 1.5 eV of the Fermi level it is lowest (0.025) at −0.05 eV.", "The remaining notes are on the crystal's structure and ground state.", "The ground state's bands, in r²SCAN, touch or overlap only slightly, and that functional can close a real gap.", "Spin–orbit coupling takes the ground state's density of states at the Fermi level from 0.04 to 0.13 per eV per atom."]}, "run_times": {"this_property": ["Our DFT code, r²SCAN single point with density of states, 2 runs (12 atoms, 160 k-points, 1,008-point k-mesh for the density of states): 34 to 55 s each on 16 vCPUs (AMD EPYC).", "Of these, the runs added for the analysis of the shells (methods run: r²SCAN) used 9.1 vCPU-minutes.", "Of these, the runs added for the analysis of the Fermi level (methods run: r²SCAN) used 15 vCPU-minutes.", "A calculation may also rest on runs that weren't added for it."]}}